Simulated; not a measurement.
{"formula": "Cs2PbCu2Cl6", "space_group": "C2/m", "property": "refractive index and optical absorption", "method": {"name": "r²SCAN with spin–orbit coupling, by independent particles, with the shift that would give HSE06's gap without the coupling, and without excitons, local fields or phonons", "program": "dft", "known_error": "In our tests it missed 15 measured gaps of compounds of Tl, Pb or Bi by 0.4 eV on average, mostly too low, and eight refractive indices were 4% too high."}, "notes": ["Each transition is smeared by 0.1 eV, which limits how well an onset is placed.", "In our tests on five halides of Tl or Pb, HSE06's gap with the coupling was 0.4 to 1.0 eV narrower than the measured one.", "The remaining notes are on the crystal's structure and ground state.", "r²SCAN binds monovalent Cu in halides too weakly against divalent Cu and the metal, by 0.3 to 0.5 eV for each Cu atom in our tests against measurement. So it makes the real CuCl, CuBr and CuI unstable, and halides with less Cu too stable.", "r²SCAN+rVV10 puts Cu's and Ag's filled d levels too high, so such a compound's gap is typically 1 to 2 eV too narrow, and can close.", "With spin–orbit coupling a gap in r²SCAN+rVV10 is usually too narrow, so it needn't be nearer the real one than the gap without."], "structure": {"cell": {"a": 13.071, "b": 7.547, "c": 7.739, "beta": 120.67}, "sites": [["Cs", "4i", 0.2337, 0, 0.718], ["Pb", "2a", 0, 0, 0], ["Cu", "4i", 0.4474, 0, 0.306], ["Cl", "4i", 0.2535, 0, 0.1967], ["Cl", "8j", 0.0363, 0.2512, 0.3011]], "relaxed_in": "r²SCAN+rVV10", "starting_structure": "a calculated one from the Alexandria database"}, "values": {"refractive_index_at_long_wavelengths": 1.89, "electronic_permittivity": 3.57, "refractive_index_at_589_nm": 1.98, "refractive_index_at_589_nm_by_polarisation": {"at 4° from c": 1.94, "along b": 1.96, "nearly perpendicular to the bc plane": 2.03}, "birefringence_at_long_wavelengths": 0.069, "birefringence_at_589_nm": 0.094, "abbe_number": 12, "onset_of_direct_absorption_at_1_per_μm_eV": 3.21, "onset_above_band_gap_eV": 0.24, "onset_of_direct_absorption_at_10_per_μm_eV": 3.44, "direct_absorption_at_589_nm_per_μm": 0, "efficiency_of_an_ideal_solar_cell_0.5_μm_thick_by_direct_absorption_percent": 2.6}, "ground_state": {"method": "r²SCAN+rVV10", "program": "dft", "energy_above_hull_meV_per_atom": 37, "magnetic_order": "none"}, "notes_on_the_results": {"notes": ["Every transition is moved up by 1.27 eV, which without the coupling would make the least direct gap 3.46 eV, as in HSE06. The coupling narrows r²SCAN's least direct gap by 0.30 eV, to 1.89 eV, which the shift makes 3.16 eV. It narrows r²SCAN's band gap by 0.29 eV, and the same change turns the 3.26 eV in HSE06 into 2.97 eV.", "Some polarisation reaches 1 per μm at 3.18 eV, and at 3.28 eV all of them do, a spread of 0.10 eV. The first polarisation lies at 41° from a and the last at 10° from c, 90° apart.", "Up to 10 eV, the mean ε₂, smoothed by 0.1 eV, has 5 peaks, of which the lowest in energy and the most prominent are 3.5 at 3.7 eV, 2.0 at 4.8 eV, 2.1 at 5.9 eV and 3.0 at 7.6 eV.", "Sunlight (AM1.5G) offers 2.0 mA/cm² above the band gap of 2.97 eV, of which a film 500 nm thick on a mirror, with no reflection at its front, absorbs 1.1 by direct transitions. With only the radiative loss of a perfect absorber with that gap, a film's efficiency would be 2.6%.", "Without the coupling, by the same functional and shift, absorption would reach 1 per μm at 3.53 eV, which is 0.27 eV above its band gap of 3.26 eV; the spread between polarisations would be 0.12 eV; the index at 589 nm would be 1.92; the Abbe number would be 17.1; a film's efficiency would be 1.1%."]}, "run_times": {"this_property": ["r²SCAN single point, 2 runs (11 atoms): 9 s (3×3×3 k-mesh) and 24 s (5×5×5 k-mesh) on 4 vCPUs (Intel Xeon).", "r²SCAN single point with band energies (11 atoms, 3×3×3 k-mesh, bands at 76 k-points): 12 s on 16 vCPUs (Intel Xeon).", "r²SCAN single point with band energies, 2 runs (11 atoms, 3×3×3 k-mesh): 21 s (bands at 26 k-points) and 27 s (bands at 32 k-points) on 4 vCPUs (Intel Xeon).", "HSE06 single point with band energies (11 atoms, 3×3×3 k-mesh, bands at 6 k-points): 27 s on 16 vCPUs (Intel Xeon).", "r²SCAN+SOC single point with band energies (11 atoms, 3×3×3 k-mesh, with a search for the band edges over many further k-points): 16 s on 16 vCPUs (Intel Xeon).", "r²SCAN+SOC single point with independent-particle optics (11 atoms, 48 k-points, 1,296-point k-mesh for the optics, 228 bands): 12 min on 16 vCPUs (Intel Xeon).", "r²SCAN single point with independent-particle optics (11 atoms, 48 k-points, 1,296-point k-mesh for the optics, 114 bands): 2.2 min on 16 vCPUs (Intel Xeon).", "r²SCAN single point with independent-particle optics (11 atoms, 48 k-points, 114 bands, k·p interpolation between the k-points): 40 s on 4 vCPUs (Intel Xeon).", "Together these used 4.3 vCPU-hours."]}}